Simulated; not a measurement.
{"formula": "La3Ga2AlO9", "space_group": "P-3m1", "property": "Seebeck coefficient against doping and temperature", "of": {"carriers": "electrons"}, "method": {"name": "Boltzmann equation at a constant relaxation time, on r²SCAN's bands with spin–orbit coupling", "program": "The DFT code and BoltzTraP2 26.3.1", "known_error": "In our only tests with gaps over 1 eV in r²SCAN, on three oxides and TiCoSb, whose gaps reach 2.2 eV, it fell short of all 14 measured coefficients, typically by a third."}, "notes": ["BoltzTraP2 interpolated the bands from 331 k-points that symmetry leaves distinct, and misses further points near the edges by about 4 meV.", "Each mass is that of one parabolic band with as many electrons and the same conductivity or Seebeck coefficient.", "The values without an axis are for grains of all orientations side by side.", "While one sign of carrier conducts, the coefficient depends on how the relaxation time changes with energy, and not on its length. The second set of values has scattering in proportion to the density of states, which in doped crystals missed measurements by more, nearly always falling short, and sometimes had the wrong sign.", "The highest power factor is sought among the dopings of 10¹⁷ to 10²¹ per cm³ that give the coefficient the carriers' own sign, and leave the Fermi level within 0.5 eV of the gap.", "Doping only moves the Fermi level in the static crystal's bands, which is crude at 10²¹ per cm³. Phonon drag and polarons are left out, and whether the crystal can be so doped or so heated isn't calculated.", "The remaining notes are on the crystal's structure and ground state.", "The gap in r²SCAN is typically 20 to 30% too narrow, by our tests."], "values": {"net_doping_per_cm3": [1e+18, 1e+19, 1e+20, 1e+21], "seebeck_coefficient_microvolt_per_K": {"300 K": [-488, -293, -120, -30], "600 K": [-580, -382, -194, -58], "900 K": [-635, -437, -244, -87]}, "seebeck_coefficient_with_scattering_by_density_of_states_microvolt_per_K": {"300 K": [-435, -242, -82, -3], "600 K": [-524, -327, -142, -10], "900 K": [-575, -378, -186, -28]}, "seebeck_coefficient_by_axis_microvolt_per_K": {"a": {"300 K": [-488, -293, -120, -30], "600 K": [-580, -382, -194, -58], "900 K": [-635, -437, -244, -87]}, "c": {"300 K": [-488, -293, -120, -30], "600 K": [-580, -382, -194, -58], "900 K": [-635, -437, -244, -87]}}, "conductivity_over_relaxation_time_1e18_per_ohm_m_s": {"300 K": [0.045, 0.45, 4.3, 31], "600 K": [0.041, 0.41, 4.0, 29], "900 K": [0.036, 0.36, 3.5, 25]}, "conductivity_over_relaxation_time_by_axis_1e18_per_ohm_m_s": {"a": {"300 K": [0.045, 0.45, 4.3, 31], "600 K": [0.041, 0.41, 4.0, 29], "900 K": [0.036, 0.36, 3.5, 25]}, "c": {"300 K": [0.045, 0.45, 4.3, 31], "600 K": [0.041, 0.41, 4.0, 29], "900 K": [0.036, 0.36, 3.5, 25]}}, "fermi_level_above_the_conduction_band_bottom_eV": {"300 K": [-0.08, -0.02, 0.07, 0.32], "600 K": [-0.22, -0.1, 0.04, 0.3], "900 K": [-0.39, -0.21, -0.01, 0.26]}, "conductivity_mass_in_electron_masses": {"300 K": [0.63, 0.63, 0.66, 0.9], "600 K": [0.68, 0.68, 0.71, 0.96], "900 K": [0.77, 0.78, 0.8, 1.1]}, "seebeck_mass_in_electron_masses": {"300 K": [0.96, 0.96, 0.97, 0.99], "600 K": [0.97, 0.98, 0.98, 0.99], "900 K": [1.0, 1.0, 1.0, 1.0]}, "highest_power_factor_over_relaxation_time_1e10_W_per_m_K2_s": {"300 K": 6.2, "600 K": 16, "900 K": 25}, "doping_at_that_power_factor_per_cm3": {"300 K": 8e+19, "600 K": 2e+20, "900 K": 3e+20}, "seebeck_coefficient_at_that_power_factor_microvolt_per_K": {"300 K": -137, "600 K": -145, "900 K": -157}, "gap_of_these_bands_eV": 3.92}, "structure": {"cell": {"a": 5.44, "c": 6.664}, "sites": [["La", "1a", 0, 0, 0], ["La", "2d", "1/3", "2/3", 0.3326], ["Ga", "2d", "1/3", "2/3", 0.8289], ["Al", "1b", 0, 0, 0.5], ["O", "3e", 0.5, 0, 0], ["O", "6i", 0.1635, 0.8365, 0.6626]], "relaxed_in": "r²SCAN", "starting_structure": "a calculated one from the Alexandria database"}, "ground_state": {"method": "r²SCAN", "program": "dft", "energy_above_hull_meV_per_atom": 27, "magnetic_order": "none"}, "notes_on_the_results": {"notes": ["The bands have a gap of 3.92 eV, against a gap of 3.93 eV without spin–orbit coupling. r²SCAN puts empty f bands too low and filled ones too high, so these results would be unreliable if the narrow f bands of La lay near a band edge, which this calculation doesn't tell.", "Within 0.3 eV of their bottom, the conduction bands have minima at Γ (one valley, shared by 2 bands)."]}, "run_times": {"this_property": ["r²SCAN+SOC single point with band energies, 3 runs (15 atoms, 72 k-points): from 13 s (bands at 133 k-points) to 36 s (bands at 200 k-points) on 16 vCPUs, summing to 66 s.", "BoltzTraP2, band interpolation and Boltzmann transport (15 atoms, 26 bands, 331 irreducible k-points): 6 s on 4 vCPUs (AMD EPYC).", "BoltzTraP2, band interpolation and search for valleys (15 atoms, 26 bands, 331 irreducible k-points): 3 s on 4 vCPUs (AMD EPYC).", "Together these used 18 vCPU-minutes."]}}